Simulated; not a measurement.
{"formula": "PbS", "space_group": "Fm-3m", "property": "relaxed structure and ground state", "method": {"name": "B3LYP", "program": "dft", "in_general": "The crystal is relaxed with density functional theory in a plane-wave PAW code, using B3LYP, a hybrid functional that was fitted to molecules, with a fifth of exact exchange, with spin. DFT starts from a learned potential's guess (PET-MAD or PET-OMat) where that lies near the starting structure, and from the starting structure too where the guess goes far. A few collinear magnetic orders are tried wherever a moment survives, and the relaxation keeps the starting symmetry unless such an order lowers it. All this is at 0 K, for perfectly ordered crystals, without zero-point energy, spin–orbit coupling, a Hubbard U or long-range dispersion forces. Here r²SCAN relaxes each crystal first and searches its magnetic orders. B3LYP then relaxes it again on a coarser k-mesh, and its energy is corrected to the usual mesh by the change that r²SCAN shows between the two. In HSE06, where we tested it, that leaves an error of about 2 meV per atom in an insulator, and up to 20 in a metal. Where both functionals give a crystal no moments and a gap of over 0.15 eV, and r²SCAN shows that the coarser mesh displaces its structure, that is corrected in the same way.", "caveats": ["Spin–orbit coupling, which is left out, may narrow this gap. In our tests on 186 insulators with lead, pooled over methods from PBE and r²SCAN to hybrids and G₀W₀, it took 0.3 eV off the gap in the median, and up to 1.4."]}, "values": {"volume_Å3_per_atom": 28.04, "density_g_per_cm3": 7.08, "formation_energy_eV_per_atom": -0.648, "band_gap_eV": 1.52, "least_direct_gap_eV": 1.52, "magnetic_order": "none"}, "structure": {"cell": {"a": 6.076}, "sites": [["Pb", "4a", 0, 0, 0], ["S", "4b", 0.5, 0.5, 0.5]], "relaxed_in": "B3LYP", "starting_structure": "a measured one from the Crystallography Open Database", "before_relaxation": {"space_group": "Fm-3m", "cell": {"a": 5.93}, "sites": [["Pb", "4a", 0, 0, 0], ["S", "4b", 0.5, 0.5, 0.5]]}}, "measured": ["Measured at 250 K: a = 5.930 Å (Noda et al., Acta Crystallographica C, 1987; COD 9013402). The relaxed volume is 7.6% larger."], "notes_on_the_results": {"notes": ["Relaxed PbS: space group Fm-3m, 2 atoms in the primitive cell, 28.04 Å³ per atom, 7.08 g/cm³", "Neighbours: Pb has 6 S at 3.04 Å [PbS₆ octahedron]. S has 6 Pb at 3.04 Å.", "Formation energy: −0.648 eV per atom, from fcc Pb (space group Fm-3m) and orthorhombic S₈ (space group Fddd).", "Magnetism: no moments.", "r²SCAN had relaxed the crystal to 26.65 Å³ per atom.", "Band gap (B3LYP): 1.52 eV, direct, at L. Spin–orbit coupling, which is left out, may narrow this gap. In our tests on 186 insulators with lead, pooled over methods from PBE and r²SCAN to hybrids and G₀W₀, it took 0.3 eV off the gap in the median, and up to 1.4. On this structure r²SCAN's gap is 0.86 eV, and direct."]}, "run_times": {"this_calculation": ["r²SCAN single point, 3 runs (2 atoms): from 1 s (5×5×5 k-mesh) to 7 s (6×6×6 k-mesh, spin-polarised) on 4 vCPUs (Intel Xeon), summing to 11 s.", "r²SCAN relaxation, 2 runs (2 atoms, 4 steps): 3 s (7×7×7 k-mesh) and 9 s (9×9×9 k-mesh) on 4 vCPUs (Intel Xeon).", "B3LYP relaxation (2 atoms, 5×5×5 k-mesh, 5 steps): 12 s on 16 vCPUs (Intel Xeon).", "r²SCAN single point with band energies, 2 runs (2 atoms, 7×7×7 k-mesh): 1 s (bands at 17 k-points) and 2 s (bands at 83 k-points) on 4 vCPUs (Intel Xeon 6975P-C).", "B3LYP single point (2 atoms, 7×7×7 k-mesh): 5 s on 16 vCPUs (Intel Xeon).", "B3LYP single point with band energies (2 atoms, 7×7×7 k-mesh, bands at 1 k-point): 7 s on 16 vCPUs (Intel Xeon).", "Together these used 8.1 vCPU-minutes."]}}